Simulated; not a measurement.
{"formula": "LaWO4Cl", "space_group": "Pnma", "property": "infrared spectrum", "method": {"name": "r²SCAN, from the harmonic vibrations at Γ and the Born charges", "program": "dft", "known_error": "In our tests of r²SCAN on 200 measured infrared and Raman lines of 41 crystals, half of the frequencies were within 1.6% and nine in ten within 7%, soft ones worst, but no intensity was compared with a measurement."}, "notes": ["By symmetry, the optical modes are 13Ag + 8B1g + 13B2g + 8B3g, seen in Raman spectra alone; 12B1u + 7B2u + 12B3u, seen in infrared spectra alone; and 8Au, seen in neither.", "Only a few kinds of bond are examined in naming a mode's motion, so it may also stretch others.", "The lines are at their harmonic, transverse frequencies. Stability away from Γ wasn't calculated. Intensities are areas, averaged over directions and for a mole of the formula as it's written. A relative one has the largest as 100, and is null where symmetry forbids the line. Brackets give the direction of the field that is absorbed. Only the main shares of the kinetic energy are given.", "The values leave out spin–orbit coupling.", "The remaining notes are on the crystal's structure and ground state.", "A real form can lie above another if it is made at high pressure or temperature. DFT can also misrank two forms, as r²SCAN puts rutile above anatase, and hcp Co above bcc.", "In a wide-gap oxide of Ti, V, Nb, Ta, Mo or W, the gap in r²SCAN is typically 0 to 15% below the measured edge of absorption, by our tests."], "caution": "Some of these results are doubtful; see the notes after them.", "values": {"infrared_active_lines": 31, "strongest_line_cm-1": 712, "its_intensity_km_per_mol": 1589, "total_intensity_km_per_mol": 6034, "highest_polar_longitudinal_frequency_cm-1": 985, "lines": [{"frequency_cm-1": 9, "symmetry": "B3g", "relative_intensity": null, "raman_active": true, "kinetic_energy": "W 45%, La 40%, O 15%", "motion": "shifts WO₄ groups"}, {"frequency_cm-1": 32, "symmetry": "Ag", "relative_intensity": null, "raman_active": true, "kinetic_energy": "W 54%, La 29%, O 17%", "motion": "shifts WO₄ groups"}, {"frequency_cm-1": 41, "symmetry": "Au", "relative_intensity": null, "raman_active": false, "kinetic_energy": "La 48%, W 27%, Cl 20%"}, {"frequency_cm-1": 42, "symmetry": "B1g", "relative_intensity": null, "raman_active": true, "kinetic_energy": "La 66%, W 28%"}, {"frequency_cm-1": 46, "symmetry": "B3u (∥ a)", "relative_intensity": 0, "raman_active": false, "kinetic_energy": "La 40%, W 35%"}, {"frequency_cm-1": 60, "symmetry": "B2u (∥ b)", "relative_intensity": 7, "raman_active": false, "kinetic_energy": "Cl 88%"}, {"frequency_cm-1": 60, "symmetry": "B2g", "relative_intensity": null, "raman_active": true, "kinetic_energy": "W 51%, La 36%", "motion": "shifts WO₄ groups"}, {"frequency_cm-1": 61, "symmetry": "Au", "relative_intensity": null, "raman_active": false, "kinetic_energy": "Cl 77%, La 21%"}, {"frequency_cm-1": 64, "symmetry": "B2g", "relative_intensity": null, "raman_active": true, "kinetic_energy": "W 54%, La 29%, O 16%", "motion": "shifts WO₄ groups"}, {"frequency_cm-1": 84, "symmetry": "B3g", "relative_intensity": null, "raman_active": true, "kinetic_energy": "La 56%, W 22%, O 22%"}, {"frequency_cm-1": 85, "symmetry": "B2u (∥ b)", "relative_intensity": 13, "raman_active": false, "kinetic_energy": "La 51%, W 23%, O 22%"}, {"frequency_cm-1": 93, "symmetry": "B1g", "relative_intensity": null, "raman_active": true, "kinetic_energy": "W 40%, O 35%, La 25%", "motion": "shifts WO₄ groups"}, {"frequency_cm-1": 94, "symmetry": "Au", "relative_intensity": null, "raman_active": false, "kinetic_energy": "W 40%, O 33%, La 25%", "motion": "shifts WO₄ groups"}, {"frequency_cm-1": 100, "symmetry": "B1u (∥ c)", "relative_intensity": 0, "raman_active": false, "kinetic_energy": "Cl 41%, W 32%, La 22%"}, {"frequency_cm-1": 102, "symmetry": "B3u (∥ a)", "relative_intensity": 0, "raman_active": false, "kinetic_energy": "W 46%, Cl 31%, La 17%"}, {"frequency_cm-1": 102, "symmetry": "B1u (∥ c)", "relative_intensity": 0, "raman_active": false, "kinetic_energy": "W 63%, O 22%", "motion": "shifts WO₄ groups"}, {"frequency_cm-1": 107, "symmetry": "Ag", "relative_intensity": null, "raman_active": true, "kinetic_energy": "W 74%, O 21%", "motion": "shifts WO₄ groups"}, {"frequency_cm-1": 112, "symmetry": "B2g", "relative_intensity": null, "raman_active": true, "kinetic_energy": "La 57%, W 33%"}, {"frequency_cm-1": 114, "symmetry": "Ag", "relative_intensity": null, "raman_active": true, "kinetic_energy": "La 63%, W 26%"}, {"frequency_cm-1": 115, "symmetry": "B1g", "relative_intensity": null, "raman_active": true, "kinetic_energy": "O 76%, Cl 15%", "motion": "turns WO₄ groups"}, {"frequency_cm-1": 126, "symmetry": "B1u (∥ c)", "relative_intensity": 0, "raman_active": false, "kinetic_energy": "La 68%, Cl 15%"}, {"frequency_cm-1": 127, "symmetry": "Au", "relative_intensity": null, "raman_active": false, "kinetic_energy": "O 92%", "motion": "turns WO₄ groups"}, {"frequency_cm-1": 133, "symmetry": "B3u (∥ a)", "relative_intensity": 0, "raman_active": false, "kinetic_energy": "Cl 55%, La 41%"}, {"frequency_cm-1": 135, "symmetry": "B1u (∥ c)", "relative_intensity": 9, "raman_active": false, "kinetic_energy": "Cl 50%, La 44%"}, {"frequency_cm-1": 140, "symmetry": "B3u (∥ a)", "relative_intensity": 15, "raman_active": false, "kinetic_energy": "La 65%, W 21%"}, {"frequency_cm-1": 145, "symmetry": "Ag", "relative_intensity": null, "raman_active": true, "kinetic_energy": "La 74%, Cl 18%"}, {"frequency_cm-1": 151, "symmetry": "B3g", "relative_intensity": null, "raman_active": true, "kinetic_energy": "Cl 77%, O 22%"}, {"frequency_cm-1": 153, "symmetry": "B2g", "relative_intensity": null, "raman_active": true, "kinetic_energy": "Cl 93%"}, {"frequency_cm-1": 155, "symmetry": "Ag", "relative_intensity": null, "raman_active": true, "kinetic_energy": "Cl 87%"}, {"frequency_cm-1": 168, "symmetry": "B2g", "relative_intensity": null, "raman_active": true, "kinetic_energy": "Cl 49%, La 27%, W 16%"}, {"frequency_cm-1": 168, "symmetry": "B1g", "relative_intensity": null, "raman_active": true, "kinetic_energy": "Cl 79%, O 19%"}, {"frequency_cm-1": 188, "symmetry": "Ag", "relative_intensity": null, "raman_active": true, "kinetic_energy": "Cl 84%"}, {"frequency_cm-1": 194, "symmetry": "B2u (∥ b)", "relative_intensity": 0, "raman_active": false, "kinetic_energy": "O 97%", "motion": "turns WO₄ groups"}, {"frequency_cm-1": 197, "symmetry": "B2g", "relative_intensity": null, "raman_active": true, "kinetic_energy": "Cl 49%, La 36%"}, {"frequency_cm-1": 200, "symmetry": "B3u (∥ a)", "relative_intensity": 7, "raman_active": false, "kinetic_energy": "Cl 84%"}, {"frequency_cm-1": 201, "symmetry": "B3g", "relative_intensity": null, "raman_active": true, "kinetic_energy": "O 81%, Cl 18%", "motion": "turns WO₄ groups"}, {"frequency_cm-1": 245, "symmetry": "B2u (∥ b)", "relative_intensity": 0, "raman_active": false, "kinetic_energy": "O 96%", "motion": "bends WO₄ groups"}, {"frequency_cm-1": 245, "symmetry": "B1u (∥ c)", "relative_intensity": 0, "raman_active": false, "kinetic_energy": "Cl 74%, La 18%"}, {"frequency_cm-1": 247, "symmetry": "B3g", "relative_intensity": null, "raman_active": true, "kinetic_energy": "O 92%", "motion": "bends WO₄ groups"}, {"frequency_cm-1": 253, "symmetry": "Au", "relative_intensity": null, "raman_active": false, "kinetic_energy": "O 94%", "motion": "bends WO₄ groups"}, {"frequency_cm-1": 255, "symmetry": "B1g", "relative_intensity": null, "raman_active": true, "kinetic_energy": "O 90%"}, {"frequency_cm-1": 264, "symmetry": "Ag", "relative_intensity": null, "raman_active": true, "kinetic_energy": "O 96%"}, {"frequency_cm-1": 264, "symmetry": "B1u (∥ c)", "relative_intensity": 3, "raman_active": false, "kinetic_energy": "O 92%"}, {"frequency_cm-1": 274, "symmetry": "B3u (∥ a)", "relative_intensity": 1, "raman_active": false, "kinetic_energy": "O 97%", "motion": "turns WO₄ groups"}, {"frequency_cm-1": 280, "symmetry": "B2g", "relative_intensity": null, "raman_active": true, "kinetic_energy": "O 91%", "motion": "turns WO₄ groups"}, {"frequency_cm-1": 297, "symmetry": "Ag", "relative_intensity": null, "raman_active": true, "kinetic_energy": "O 90%", "motion": "bends WO₄ groups"}, {"frequency_cm-1": 297, "symmetry": "B1u (∥ c)", "relative_intensity": 18, "raman_active": false, "kinetic_energy": "O 89%", "motion": "bends WO₄ groups"}, {"frequency_cm-1": 310, "symmetry": "B3u (∥ a)", "relative_intensity": 0, "raman_active": false, "kinetic_energy": "O 97%", "motion": "bends WO₄ groups"}, {"frequency_cm-1": 310, "symmetry": "B2g", "relative_intensity": null, "raman_active": true, "kinetic_energy": "O 97%", "motion": "bends WO₄ groups"}, {"frequency_cm-1": 335, "symmetry": "B2u (∥ b)", "relative_intensity": 1, "raman_active": false, "kinetic_energy": "O 84%", "motion": "turns WO₄ groups"}, {"frequency_cm-1": 335, "symmetry": "B3g", "relative_intensity": null, "raman_active": true, "kinetic_energy": "O 84%", "motion": "turns WO₄ groups"}, {"frequency_cm-1": 362, "symmetry": "B3u (∥ a)", "relative_intensity": 2, "raman_active": false, "kinetic_energy": "O 89%", "motion": "bends WO₄ groups"}, {"frequency_cm-1": 364, "symmetry": "B1u (∥ c)", "relative_intensity": 31, "raman_active": false, "kinetic_energy": "O 94%", "motion": "stretches La–O"}, {"frequency_cm-1": 364, "symmetry": "B2g", "relative_intensity": null, "raman_active": true, "kinetic_energy": "O 91%", "motion": "bends WO₄ groups"}, {"frequency_cm-1": 364, "symmetry": "Ag", "relative_intensity": null, "raman_active": true, "kinetic_energy": "O 94%", "motion": "stretches La–O"}, {"frequency_cm-1": 368, "symmetry": "B3u (∥ a)", "relative_intensity": 2, "raman_active": false, "kinetic_energy": "O 88%", "motion": "bends WO₄ groups"}, {"frequency_cm-1": 369, "symmetry": "Au", "relative_intensity": null, "raman_active": false, "kinetic_energy": "O 98%", "motion": "turns WO₄ groups"}, {"frequency_cm-1": 369, "symmetry": "B1g", "relative_intensity": null, "raman_active": true, "kinetic_energy": "O 98%", "motion": "turns WO₄ groups"}, {"frequency_cm-1": 375, "symmetry": "B2g", "relative_intensity": null, "raman_active": true, "kinetic_energy": "O 90%", "motion": "bends WO₄ groups"}, {"frequency_cm-1": 376, "symmetry": "B2u (∥ b)", "relative_intensity": 2, "raman_active": false, "kinetic_energy": "O 97%", "motion": "bends WO₄ groups"}, {"frequency_cm-1": 377, "symmetry": "B3g", "relative_intensity": null, "raman_active": true, "kinetic_energy": "O 97%", "motion": "bends WO₄ groups"}, {"frequency_cm-1": 381, "symmetry": "Au", "relative_intensity": null, "raman_active": false, "kinetic_energy": "O 88%", "motion": "bends WO₄ groups"}, {"frequency_cm-1": 381, "symmetry": "B1g", "relative_intensity": null, "raman_active": true, "kinetic_energy": "O 88%", "motion": "bends WO₄ groups"}, {"frequency_cm-1": 383, "symmetry": "Ag", "relative_intensity": null, "raman_active": true, "kinetic_energy": "O 88%", "motion": "bends WO₄ groups"}, {"frequency_cm-1": 383, "symmetry": "B1u (∥ c)", "relative_intensity": 10, "raman_active": false, "kinetic_energy": "O 89%", "motion": "bends WO₄ groups"}, {"frequency_cm-1": 711, "symmetry": "B3g", "relative_intensity": null, "raman_active": true, "kinetic_energy": "O 87%", "motion": "stretches W–O antisymmetrically"}, {"frequency_cm-1": 712, "symmetry": "B2u (∥ b)", "relative_intensity": 100, "raman_active": false, "kinetic_energy": "O 87%", "motion": "stretches W–O antisymmetrically"}, {"frequency_cm-1": 712, "symmetry": "B1g", "relative_intensity": null, "raman_active": true, "kinetic_energy": "O 87%", "motion": "stretches W–O antisymmetrically"}, {"frequency_cm-1": 713, "symmetry": "Au", "relative_intensity": null, "raman_active": false, "kinetic_energy": "O 87%", "motion": "stretches W–O antisymmetrically"}, {"frequency_cm-1": 782, "symmetry": "Ag", "relative_intensity": null, "raman_active": true, "kinetic_energy": "O 94%", "motion": "stretches W–O antisymmetrically"}, {"frequency_cm-1": 783, "symmetry": "B1u (∥ c)", "relative_intensity": 71, "raman_active": false, "kinetic_energy": "O 94%", "motion": "stretches W–O antisymmetrically"}, {"frequency_cm-1": 783, "symmetry": "B2g", "relative_intensity": null, "raman_active": true, "kinetic_energy": "O 95%", "motion": "stretches W–O antisymmetrically"}, {"frequency_cm-1": 784, "symmetry": "B3u (∥ a)", "relative_intensity": 0, "raman_active": false, "kinetic_energy": "O 95%", "motion": "stretches W–O antisymmetrically"}, {"frequency_cm-1": 799, "symmetry": "Ag", "relative_intensity": null, "raman_active": true, "kinetic_energy": "O 88%", "motion": "stretches W–O antisymmetrically"}, {"frequency_cm-1": 800, "symmetry": "B1u (∥ c)", "relative_intensity": 7, "raman_active": false, "kinetic_energy": "O 88%", "motion": "stretches W–O antisymmetrically"}, {"frequency_cm-1": 865, "symmetry": "B3u (∥ a)", "relative_intensity": 54, "raman_active": false, "kinetic_energy": "O 93%", "motion": "stretches W–O"}, {"frequency_cm-1": 898, "symmetry": "B2g", "relative_intensity": null, "raman_active": true, "kinetic_energy": "O 98%", "motion": "stretches W–O"}, {"frequency_cm-1": 931, "symmetry": "Ag", "relative_intensity": null, "raman_active": true, "kinetic_energy": "O 100%", "motion": "stretches W–O symmetrically"}, {"frequency_cm-1": 933, "symmetry": "B1u (∥ c)", "relative_intensity": 0, "raman_active": false, "kinetic_energy": "O 100%", "motion": "stretches W–O symmetrically"}, {"frequency_cm-1": 939, "symmetry": "B3u (∥ a)", "relative_intensity": 25, "raman_active": false, "kinetic_energy": "O 97%", "motion": "stretches W–O"}, {"frequency_cm-1": 985, "symmetry": "B2g", "relative_intensity": null, "raman_active": true, "kinetic_energy": "O 92%", "motion": "stretches W–O antisymmetrically"}]}, "structure": {"cell": {"a": 19.218, "b": 5.809, "c": 4.014}, "sites": [["La", "4c", 0.1025, 0.25, 0.2472], ["W", "4c", 0.3193, 0.25, 0.1816], ["O", "4c", 0.2285, 0.25, 0.257], ["O", "4c", 0.3233, 0.25, 0.7399], ["O", "8d", 0.1341, 0.0176, 0.7516], ["Cl", "4c", 0.4845, 0.25, 0.7523]], "relaxed_in": "r²SCAN", "starting_structure": "a calculated one from the Materials Project"}, "ground_state": {"method": "r²SCAN", "program": "dft", "energy_above_hull_meV_per_atom": 11, "magnetic_order": "none"}, "notes_on_the_results": {"notes": ["The Born charges, as means over directions and each element's atoms, are 4.71 for La, 5.34 for W, −2.16 for O and −1.40 for Cl. A line's dipole needn't follow from the mean Born charges, since their principal values run from 4.47 to 6.59 for W and from −4.60 to −0.75 for O.", "The lowest vibration at Γ, at 9 cm⁻¹, is too near zero to tell whether the crystal would distort.", "The remaining notes are on the crystal's structure and ground state.", "The crystal lies 11 meV per atom above another structure of this formula, one built by analogy with a form of LaMoO₄Cl, in space group P2_1/c."]}, "run_times": {"this_property": ["r²SCAN DFPT Γ-point phonons, permittivity and Born charges with their ground state (28 atoms, 20 k-points, further k-points of its own for the field's response): 1.8 min on 16 vCPUs (AMD EPYC)."]}}